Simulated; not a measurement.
{"formula": "WSeS", "space_group": "P-3m1", "property": "self-trapping of a carrier as a small polaron", "of": {"carrier": "electron"}, "method": {"name": "r²SCAN+rVV10 supercell at one k-point, searched from several distortions in PBEsol, with the carrier's self-interaction avoided by taking its energy from an orbital of the distorted, neutral cell and its forces from a run with a twentieth of it", "program": "VASP 6.6.1, with our DFT code for the permittivities", "known_error": "In 34 cases in oxides and halides, of which only three were free holes, it agreed with measurement on whether a carrier traps itself."}, "notes": ["A starting distortion around a single atom was calculated for W, and for no other element.", "The values leave out spin–orbit coupling."], "caution": "The crystal's structure or ground state is in some doubt; see the notes after the results.", "values": {"trapping_energy_eV": 0.0}, "structure": {"cell": {"a": 3.234, "c": 12.83}, "sites": [["W", "2d", "1/3", "2/3", 0.2402], ["Se", "2d", "1/3", "2/3", 0.6274], ["S", "2d", "1/3", "2/3", 0.879]], "relaxed_in": "r²SCAN+rVV10", "starting_structure": "a calculated one from the Materials Project"}, "ground_state": {"method": "r²SCAN+rVV10", "program": "our DFT code", "energy_above_hull_meV_per_atom": 11, "magnetic_order": "none"}, "notes_on_the_results": {"notes": ["The supercell has 54 atoms, and its images lie 9.7 Å apart. In that cell, at one mean-value k-point, away from Γ, VASP relaxed two starting distortions with PBEsol, in which none bound the electron, and then the likeliest of them with r²SCAN+rVV10. In r²SCAN+rVV10, at that k-point, the undistorted cell's lowest empty orbital is 78% on W, 15% on Se and 7% on S, counting only what lies within spheres about the atoms, which would miss much of it if it is s-like.", "No self-trapped electron was found. From the likeliest starting structure it spread too far to count as localised in both functionals, even when the forces that it exerts on the atoms were artificially increased. So the trapping energy is given as 0. A large polaron, wider than the cell, isn't ruled out.", "The remaining notes are on the crystal's structure and ground state.", "Only estimates put some other structures of this formula higher, so one may still be lower. They rest on stored DFT results in VASP's r²SCAN+rVV10, shifted by a fit to the scale of our DFT code's r²SCAN+rVV10. Only the shift depends on structures that a learned potential relaxed.", "At its size, the gap in r²SCAN+rVV10 is typically 20 to 40% too narrow, by our tests, and can be under half the real one."]}, "run_times": {"this_property": ["Our DFT code, r²SCAN single point, 2 runs (6 atoms): 6 s (98 k-points) and 8 s (432 k-points) on 4 vCPUs (AMD EPYC).", "Our DFT code, r²SCAN single point with band energies, 3 runs (6 atoms, 98 k-points): from 6 s (bands at 11 k-points) to 11 s (bands at 96 k-points) on 4 vCPUs (AMD EPYC), summing to 25 s.", "Our DFT code, r²SCAN DFPT Γ-point phonons, permittivity and Born charges with their ground state (6 atoms, 225 k-points, further k-points of its own for the field's response): 32 s on 4 vCPUs (AMD EPYC 9R45)."]}}